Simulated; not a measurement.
{"formula": "HfVSe4", "space_group": "C2/m", "property": "plasma frequency and Fermi velocity", "method": {"name": "r²SCAN+rVV10", "program": "The DFT code and BoltzTraP2 26.3.1", "known_error": "In our tests on 28 metals, its plasma frequencies missed the measured ones by 13% in the median and were mostly too high, most of all in the magnets Fe and FeSn, at 1.7 and 2.6 times the measured."}, "notes": ["BoltzTraP2 interpolated the bands from 3162 irreducible k-points. The sums over the Fermi surface are at 300 K, without spin–orbit coupling. The plasma frequency is Drude's, unscreened. All electrons are taken to have one mean free path λ, which isn't calculated. Correlations that make electrons heavier are left out.", "These are the figures of the magnetic order that is given, and can change much with that order.", "The remaining notes are on the crystal's structure and ground state.", "Without a U, r²SCAN+rVV10 can turn an insulating sulfide or selenide with moments into a metal, as r²SCAN did GaV₄S₈ in our tests, though most such metals had no gap in HSE06 either.", "r²SCAN+rVV10 can give a metal moments that are too large, or that the real one lacks, and can choose the wrong order."], "caution": "The crystal's structure or ground state is in some doubt; see the notes after the results.", "values": {"plasma_frequency_eV": 1.89, "rms_fermi_velocity_1e5_m_per_s": 3.62, "resistivity_times_mean_free_path_1e-16_ohm_m2": 54.3, "lowest_plasma_frequency_eV": 0.43, "highest_plasma_frequency_eV": 2.48, "resistivity_times_mean_free_path_along_best_axis_1e-16_ohm_m2": 32.2, "resistivity_times_mean_free_path_along_worst_axis_1e-16_ohm_m2": 662, "spin_polarisation_of_current_percent": 10}, "structure": {"cell": {"a": 12.796, "b": 3.582, "c": 6.217, "beta": 98.8}, "sites": [["Hf", "2a", 0, 0, 0], ["V", "2d", 0, 0.5, 0.5], ["Se", "4i", 0.1204, 0, 0.3857], ["Se", "4i", 0.3743, 0, 0.1366]], "relaxed_in": "r²SCAN+rVV10", "starting_structure": "a calculated one from the Alexandria database"}, "ground_state": {"method": "r²SCAN+rVV10", "program": "dft", "energy_above_hull_meV_per_atom": 61, "magnetic_order": "ferromagnetic", "kind_of_order_is_decided_in_this_method": false}, "notes_on_the_results": {"notes": ["The plasma frequency is 2.48 eV along b, 2.10 along c and 0.43 normal to the bc plane, with a root mean square of 1.89.", "The resistivity times λ is 32.2 × 10⁻¹⁶ Ω m² along b, 44.1 along c and 662 normal to the bc plane, with a harmonic mean of 54.3.", "The mean plasma frequency is 1.40 eV for the majority spin and 1.27 eV for the minority spin, which add in squares. In these sums the two spins have 0.20 and 0.05 states per eV and atom, with root-mean-square velocities of 3.00 and 5.43 × 10⁵ m/s. With one relaxation time, the current's spin polarisation is 10%, in favour of the majority spin.", "The remaining notes are on the crystal's structure and ground state.", "The magnetic order is undecided, since the lowest states are too close to rank with confidence."]}, "run_times": {"this_property": ["r²SCAN+rVV10 single point with band energies, 9 runs (6 atoms, 640 k-points, spin-polarised): from 19 s (bands at 168 k-points) to 1.9 min (bands at 1,132 k-points) on 16 vCPUs (Intel Xeon), summing to 7.0 min.", "BoltzTraP2, band interpolation and Boltzmann transport, 4 runs (6 atoms, 8 bands): from 5 s (168 irreducible k-points) to 59 s (3,162 irreducible k-points) on 4 vCPUs (Intel Xeon), summing to 78 s.", "Together these used 2.0 vCPU-hours."]}}